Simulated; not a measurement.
{"formula": "Ni3Mn(PO4)4", "space_group": "Pm", "property": "relaxed structure and formation energy", "method": {"name": "r²SCAN+U (U = 2.4 eV on Ni and 1.7 eV on Mn)", "program": "dft", "known_error": "On oxides and halides with a U in our tests, it missed measured formation enthalpies by 0.03 eV per atom and volumes by 1% on average. Its competing phases and elements may have used any of our builds. Put on one zero, their energies agreed within 0.13 meV per atom in nine of ten, but about one magnetic run in fifty ended in another state."}, "notes": ["A learned potential took the relaxation's first steps, and DFT finished it. No distortion of lower symmetry was looked for, except any that an order of spins or orbitals brings, so the crystal may be unstable against one.", "The hull is built from a list of measured and predicted phases of these elements, in the same method. Most of those were relaxed by a learned potential and then loosely by DFT, which in a few left the potential's cell as it was.", "The energies of the metals with a U, and of O₂, F₂ and Cl₂, each have a shift that is fitted to measured formation enthalpies.", "The states at the Fermi level are averaged over about 0.1 eV.", "A label such as Ni1 counts that element's sites, in the structure's order.", "The formation energy is relative to Ni's fitted energy, Mn's fitted energy, black P (measured enthalpies usually start from red P or else from white P, which lies higher) and O₂'s fitted energy.", "r²SCAN+U can choose the wrong magnetic order, or give one to a crystal that really has none."], "caution": "Some of these results are doubtful; see the notes after them.", "structure": {"cell": {"a": 4.68, "b": 5.637, "c": 9.623, "beta": 89.89}, "sites": [["Ni", "1a", 0, 0, 0], ["Ni", "1a", 0.3789, 0, 0.5065], ["Ni", "1b", 0.5024, 0.5, 0.0453], ["Mn", "1b", 0.8867, 0.5, 0.5491], ["P", "1a", 0.5508, 0, 0.1817], ["P", "1a", 0.8391, 0, 0.6909], ["P", "1b", 0.0516, 0.5, 0.8646], ["P", "1b", 0.3191, 0.5, 0.3659], ["O", "1a", 0.1572, 0, 0.6743], ["O", "1a", 0.2279, 0, 0.1612], ["O", "1a", 0.6026, 0, 0.3364], ["O", "1a", 0.7539, 0, 0.8431], ["O", "1b", 0.1155, 0.5, 0.7069], ["O", "1b", 0.2688, 0.5, 0.2119], ["O", "1b", 0.6375, 0.5, 0.3968], ["O", "1b", 0.7302, 0.5, 0.881], ["O", "2c", 0.1546, 0.294, 0.4431], ["O", "2c", 0.2055, 0.2886, 0.9367], ["O", "2c", 0.6902, 0.215, 0.6127], ["O", "2c", 0.7069, 0.2107, 0.1079]], "relaxed_in": "r²SCAN+U (U = 2.4 eV on Ni and 1.7 eV on Mn)", "before_relaxation": {"source": "a calculated one from the Alexandria database", "space_group": "Pm", "cell": {"a": 4.794, "b": 5.762, "c": 9.872, "beta": 90.01}, "sites": [["Ni", "1a", 0, 0, 0], ["Ni", "1a", 0.3836, 0, 0.503], ["Ni", "1b", 0.5001, 0.5, 0.0449], ["Mn", "1b", 0.8882, 0.5, 0.5502], ["P", "1a", 0.5558, 0, 0.1814], ["P", "1a", 0.8414, 0, 0.6854], ["P", "1b", 0.054, 0.5, 0.8643], ["P", "1b", 0.328, 0.5, 0.3677], ["O", "1a", 0.1553, 0, 0.6668], ["O", "1a", 0.2395, 0, 0.1606], ["O", "1a", 0.609, 0, 0.3344], ["O", "1a", 0.7641, 0, 0.8355], ["O", "1b", 0.119, 0.5, 0.7095], ["O", "1b", 0.2771, 0.5, 0.2166], ["O", "1b", 0.644, 0.5, 0.3959], ["O", "1b", 0.7383, 0.5, 0.8816], ["O", "2c", 0.1708, 0.2949, 0.4427], ["O", "2c", 0.2046, 0.2917, 0.9356], ["O", "2c", 0.6927, 0.2105, 0.61], ["O", "2c", 0.7065, 0.2089, 0.11]]}}, "values": {"formation_energy_eV_per_atom": -1.927, "energy_above_hull_meV_per_atom": 101, "band_gap_eV": 0.0, "states_at_fermi_level_per_eV_per_atom": 0.09, "unenhanced_sommerfeld_coefficient_mJ_per_K2_per_mol_of_atoms": 0.21, "density_g_per_cm3": 4.0, "volume_Å3_per_atom": 10.58, "magnetic_order": "ferromagnetic", "kind_of_order_is_decided_in_this_method": true, "net_moment_μB_per_formula_unit": 7.0, "dimensions_of_bonding": 3, "is_polar": true, "nearest_neighbours_Å": {"P–O": 1.5, "Mn–O": 1.86, "Ni–O": 1.88}, "neighbours": {"Ni1 and Ni3": "6 O at 1.88 to 2.11 Å [NiO₆ octahedron, uneven bonds, angles 69 to 110°]", "Ni2": "6 O at 1.92 to 2.15 Å [NiO₆ octahedron, uneven bonds, angles 68 to 107°]", "Mn": "6 O at 1.86 to 1.99 Å [MnO₆ octahedron, angles 71 to 111°]", "P1, P2, P3 and P4": "4 O at 1.50 to 1.59 Å", "O1, O2, O3, O4, O6 and O8": "1 P at 1.50 to 1.52 Å and 1 Ni at 1.88 to 1.94 Å (P–O–Ni 127 to 138°)", "O5 and O7": "1 P at 1.52 to 1.55 Å and 1 Mn at 1.86 to 1.87 Å (P–O–Mn 134 to 140°)", "O9 and O11": "1 P at 1.58 to 1.59 Å, 1 Mn at 1.95 to 1.99 Å and 1 Ni at 2.06 to 2.15 Å", "O10 and O12": "1 P at 1.56 Å and 2 Ni at 1.98 to 2.11 Å"}, "shortest_distances_of_other_pairs_Å": {"Ni–Mn": 3.66, "Ni–Ni": 3.68}, "lowest_mixture_of_other_formulas": [{"formula": "Ni2P2O7", "space_group": "P2_1/c", "share_of_atoms": 0.688, "formation_energy_eV_per_atom": -2.1, "structure_is_from": "the Materials Project"}, {"formula": "MnPO4", "space_group": "P2_1/c", "share_of_atoms": 0.25, "formation_energy_eV_per_atom": -2.34, "structure_is_by_analogy": true}, {"formula": "O2", "share_of_atoms": 0.062}], "energy_above_that_mixture_meV_per_atom": 101}, "notes_on_the_results": {"notes": ["Through their 6 O, Ni1 and Ni3 each share an edge with 1 P, and corners with 4 Ni (Ni–O–Ni 129°) and 4 P. Through its 6 O, Ni2 shares an edge with 1 P, and corners with 4 Mn and 4 P. Through its 6 O, Mn shares an edge with 1 P, and corners with 4 Ni and 4 P. Through its 4 O, each P shares edges with 0 to 1 Ni and 0 to 1 Mn, and corners with 2 to 4 Ni and 0 to 2 Mn.", "No other structure of this formula was found to lie lower.", "Occupations of the d shells' natural orbitals, out of 1 for each spin, with U = 1.7 eV on Mn and 2.4 eV on Ni: Ni1, majority 1.00 × 3, 0.95, 0.78 and minority 1.00 × 3, 0.23, 0.17; Ni2, majority 1.00 × 2, 0.99, 0.98, 0.95 and minority 1.00 × 3, 0.16, 0.11; Ni3, majority 1.00 × 2, 0.99, 0.95, 0.84 and minority 1.00 × 3, 0.19, 0.15; Mn, majority 0.99 × 3, 0.57, 0.47 and minority 0.28, 0.25, 0.13, 0.12, 0.11.", "The electrons with a U may settle in several states, and this is the lowest that a search found in this cell.", "It has no gap, as the valence and conduction bands overlap, by at least 0.21 eV.", "The crystal comes out as a metal with its U, which suits insulators: a U favours moments, and an order of charges or orbitals that would open a gap can be missed."]}, "run_times": {"relaxation_and_ground_state": ["The learned potential PET-OMat, first guess at the structure, which DFT may not use (24 atoms): 16 s on 4 vCPUs (Intel Xeon).", "r²SCAN+U single point, 4 runs (24 atoms, spin-polarised): from 24 s (24 k-points, light settings) to 49 s (36 k-points) on 4 vCPUs (AMD EPYC), summing to 2.3 min.", "r²SCAN+U single point, 46 runs: from 15 s (24 atoms, 108 k-points, light settings) to 2.4 min (48 atoms, 196 k-points, spin-polarised) on 16 vCPUs, summing to 38 min.", "r²SCAN+U search for the lowest filling of the orbitals, 2 runs (24 atoms, 12 k-points, spin-polarised, light settings): 30 s to 1.8 min each on 4 vCPUs (AMD EPYC).", "r²SCAN+U relaxation, 7 runs (spin-polarised): from 64 s (24 atoms, 144 k-points, 7 steps) to 3.1 min (48 atoms, 84 k-points, 6 steps) on 16 vCPUs (AMD EPYC), summing to 13 min.", "r²SCAN+U single point with band energies, 3 runs (24 atoms, 392 k-points, spin-polarised): from 68 s (bands at 5 k-points) to 2.3 min (bands at 254 k-points) on 16 vCPUs (AMD EPYC), summing to 4.7 min.", "Together these used 15 vCPU-hours."]}}